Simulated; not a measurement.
{"reaction": "AlH2(NEtMe) → AlH2 + NEtMe", "what": "Loss of NEtMe from (ethylmethylamido)dihydridoaluminium as a radical, in the gas", "ligands": {"NEtMe": "ethylmethylamido"}, "about": "Each species is calculated as one uncharged molecule in vacuum, in its lowest form found, whatever its form in a real solid, liquid or vapour. Molecules are chosen to fill series, and some have never been made.", "series": ["Loss of NEtMe from MH2(NEtMe) as a radical, in the gas", "Loss of X from AlH2X as a radical, in the gas", "Loss of NEtMe from Al(NEtMe)Z2 as a radical, in the gas"], "method": {"program": "Our DFT code, in Gaussian basis sets, with all electrons and scalar relativity (X2C).", "structures": "Shapes, conformers and spins were searched with the learned potential OrbMol-v2. The lowest few of each spin were then relaxed in PBE0-D3(BJ), which also gave the harmonic vibrations. That used x2c-TZVPPall on C and H, and the energies' basis on other atoms.", "energies": "Single points on those structures, each with a search for lower electronic states, in x2c-TZVPPall (quadruple zeta from K on) with added diffuse functions, and with no counterpoise correction. Open shells are unrestricted, and so is a singlet where that lowers it. Each species has the spin that is lowest in ωB97M-V, which is the main method. ωB97M(2) is a double hybrid.", "CCSD(T)": "On restricted Hartree–Fock orbitals, in x2c-TZVPPall, plus MP2's change on going to x2c-QZVPPall with added diffuse functions. Hf to Hg instead have cc-pwCVTZ-PP and cc-pwCVQZ-PP, with core potentials. The valence is correlated, with any shells just under it, and the rest is frozen. It isn't extrapolated to a complete basis.", "ωB97M-V in PySCF": "A repeat in a second code, PySCF, on the same structures, in def2-TZVPPD, which has core potentials beyond Kr and otherwise no relativity.", "thermal_terms": "An ideal gas at 1 bar, of rigid rotors with PBE0-D3(BJ)'s unscaled harmonic vibrations. The entropy of modes under about 100 cm⁻¹ is damped by Grimme's formula. Only one conformer counts, so entropies and free energies of floppy molecules are rough. All the methods share these terms, and the spin–orbit shift.", "charges_and_bond_orders": "Intrinsic charges and spin populations come from our DFT code's own form of intrinsic atomic orbitals, and bond orders are Wiberg–Mayer indices in similar orbitals.", "spin_orbit_coupling": "Only degenerate radicals' first-order lowering is counted, from their PBE0 orbitals, or for a free atom from our DFT code's built-in PBE atom."}, "check_against_measurements": "This reaction counts as unchecked, as the check had too few cases like it. On 36 measured main-group bond enthalpies (nearly all to H, halogens or alkyls, and none of them to Ga or In), ωB97M-V is off by a mean of 10 kJ/mol (3.1%), and passes the marks that were set beforehand.", "check_of_the_search": "Of 139 random reactions that were searched again, with 2.5 times the effort and other random starts, 0 of 263 species and 2 of 32 saddles came out over 4 kJ/mol lower. The largest fall in a barrier was 41 kJ/mol (13%). The reaction enthalpies moved by a mean of 0.1 kJ/mol (0.04%). That leaves out 1 whose repeat hadn't ended.", "products_less_reactants": {"enthalpy_at_298_K_kJ_per_mol": {"ωB97M-V": 401.5, "PBE0-D3(BJ)": 374.6, "r²SCAN-D4": 367.2, "ωB97M(2)": 403.0, "CCSD(T)": 400.8, "ωB97M-V in PySCF": 401.1}, "agreement": "The 6 values agree on its sign. They span 36 kJ/mol, or 9% of ωB97M-V's.", "its_parts_kJ_per_mol": {"ωB97M-V electronic energy": 418.1, "spin–orbit shift": 0.0, "PBE0-D3(BJ) zero-point energy": -22.1, "heating to 298 K": 5.5}, "PBE0-D3(BJ)_entropy_at_298_K_J_per_mol_K": 174, "ωB97M-V_Gibbs_energy_at_1_bar_kJ_per_mol": {"298 K": 350, "500 K": 315, "700 K": 282}, "D3(BJ)_dispersion's_part_of_PBE0's_value_kJ_per_mol": 8.9}, "the_broken_bond_in_PBE0-D3(BJ)": {"ligand": "NEtMe", "distances_Å": {"Al–N": 1.771}, "bond_order": 0.99, "relaxed_force_constant_N_per_m": 388, "ligand's_intrinsic_charge_e": -0.35, "ligand's_Bader_charge_e": -0.78, "electronic_energy_to_part_the_unrelaxed_fragments_kJ_per_mol": 401, "their_relaxation_afterwards_kJ_per_mol": {"the rest": -2, "the ligand": -9}}, "ceilings_on_the_rate": {"method": "A rough ceiling, as no path was searched: the equilibrium constant, times the rate at which the two products would rejoin if every collision of hard spheres 5 Å across did so, and at most kT/h. A barrier to rejoining, a change of spin or the need to line up makes the real rate lower, perhaps by powers of ten. It's the forward rate alone, in the high-pressure limit, so a small molecule at a reactor's pressure can be far slower, and a surface far faster. The rates aren't checked against measurements, and an error of 10 kJ/mol changes one 8-fold at 300 °C. The methods share their entropies, whose error can be tenfold too, and isn't in the spread.", "200 °C": {"log10_of_the_rate_per_s": {"ωB97M-V": -25.4, "PBE0-D3(BJ)": -22.4, "r²SCAN-D4": -21.6, "ωB97M(2)": -25.5, "CCSD(T)": -25.3}, "spread_across_methods_in_powers_of_ten": 4.0, "in_ωB97M-V": {"set_by": "the products' parting", "ΔH_kJ_per_mol": 401, "log10_of_the_prefactor_of_exp(−ΔH/RT)_per_s": 18.9}}, "300 °C": {"log10_of_the_rate_per_s": {"ωB97M-V": -17.7, "PBE0-D3(BJ)": -15.2, "r²SCAN-D4": -14.6, "ωB97M(2)": -17.8, "CCSD(T)": -17.6}, "spread_across_methods_in_powers_of_ten": 3.3, "in_ωB97M-V": {"set_by": "the products' parting", "ΔH_kJ_per_mol": 400, "log10_of_the_prefactor_of_exp(−ΔH/RT)_per_s": 18.8}}, "400 °C": {"log10_of_the_rate_per_s": {"ωB97M-V": -12.3, "PBE0-D3(BJ)": -10.2, "r²SCAN-D4": -9.7, "ωB97M(2)": -12.5, "CCSD(T)": -12.3}, "spread_across_methods_in_powers_of_ten": 2.8, "in_ωB97M-V": {"set_by": "the products' parting", "ΔH_kJ_per_mol": 399, "log10_of_the_prefactor_of_exp(−ΔH/RT)_per_s": 18.7}}}, "species": [{"species": "AlH2(NEtMe)", "name": "(ethylmethylamido)dihydridoaluminium", "formula": "C3H10AlN", "spin": "singlet", "starts_relaxed": {"by the learned potential": 32, "by DFT, until clearly higher": 2}, "in_PBE0-D3(BJ)": {"bonds_to_the_centre": [{"ligand": "H", "count": 2, "distances_Å": {"Al–H": 1.583}, "bond_order": 0.92, "relaxed_force_constant_N_per_m": 212, "ligand's_intrinsic_charge_e": -0.23}, {"ligand": "NEtMe", "count": 1, "distances_Å": {"Al–N": 1.771}, "bond_order": 0.99, "relaxed_force_constant_N_per_m": 388, "ligand's_intrinsic_charge_e": -0.35}], "angles_degrees": {"H–Al–H": [125], "H–Al–N": [117, 118]}, "centre's_charge_e": {"intrinsic": 0.81, "Bader": 2.27}, "dipole_moment_D": 1.05, "highest_filled_level_eV": -6.46, "orbital_gap_eV": 5.6, "zero_point_energy_kJ_per_mol": 326.3, "entropy_at_298_K_J_per_mol_K": 354, "strongest_harmonic_infrared_bands_[cm⁻¹,km/mol]": [[584, 174], [767, 247], [1223, 84], [1928, 345], [2991, 85]], "atoms_Å": "Al 0.000 0.000 0.000; H -0.167 0.924 -1.274; H 1.365 -0.283 0.749; C -2.145 -1.111 3.015; C -1.432 -1.663 1.791; N -1.454 -0.785 0.638; C -2.763 -0.628 0.046; H -1.699 -0.163 3.324; H -2.069 -1.812 3.849; H -3.206 -0.939 2.826; H -0.389 -1.867 2.050; H -1.879 -2.632 1.520; H -3.475 -0.137 0.719; H -2.699 -0.021 -0.859; H -3.191 -1.600 -0.233"}}, {"species": "AlH2", "name": "aluminium dihydride", "formula": "H2Al", "spin": "doublet", "⟨S²⟩_in_ωB97M-V": 0.751, "starts_relaxed": {"by the learned potential": 8, "by DFT, until clearly higher": 3}, "in_PBE0-D3(BJ)": {"bonds_to_the_centre": [{"ligand": "H", "count": 2, "distances_Å": {"Al–H": 1.601}, "bond_order": 0.94, "relaxed_force_constant_N_per_m": 193, "ligand's_intrinsic_charge_e": -0.22}], "angles_degrees": {"H–Al–H": [118]}, "centre's_charge_e": {"intrinsic": 0.43, "Bader": 1.45}, "centre's_intrinsic_spin_population": 0.88, "dipole_moment_D": 0.42, "highest_filled_level_eV": -5.61, "orbital_gap_eV": 3.4, "zero_point_energy_kJ_per_mol": 26.5, "entropy_at_298_K_J_per_mol_K": 214, "strongest_harmonic_infrared_bands_[cm⁻¹,km/mol]": [[760, 200], [1815, 93], [1857, 324]], "atoms_Å": "Al 0.000 0.000 0.000; H -0.313 0.909 1.281; H 1.532 -0.259 -0.386"}}, {"species": "NEtMe", "name": "ethylmethylaminyl radical", "formula": "C3H8N", "smiles": "CC[N]C", "spin": "doublet", "⟨S²⟩_in_ωB97M-V": 0.754}], "run_times": ["search over shapes, conformers and spins, with the learned potential OrbMol-v2, 3 runs (3 to 15 atoms): 13 to 93 s each on 4 vCPUs (AMD EPYC, Intel Xeon).", "PBE0-D3(BJ) relaxations and vibrations, in our DFT code, 3 runs (3 to 15 atoms): 16 to 117 s each on 4 vCPUs (AMD EPYC).", "single points in four functionals, with PBE0's charges and bond orders, in our DFT code, 3 runs (3 to 15 atoms): 10 to 94 s each on 4 vCPUs (AMD EPYC).", "CCSD(T) in a triple-zeta basis, and MP2 in a quadruple-zeta one, in our DFT code (15 atoms): 42 s on 16 vCPUs (AMD EPYC).", "CCSD(T) in a triple-zeta basis, and MP2 in a quadruple-zeta one, in our DFT code (3 atoms): 10 s on 4 vCPUs (AMD EPYC).", "CCSD(T) in a triple-zeta basis, and MP2 in a quadruple-zeta one, in our DFT code (12 atoms): 94 s on 8 vCPUs (AMD EPYC).", "PBE0-D3(BJ) single points of the two unrelaxed fragments, in our DFT code (3 atoms): 8 s on 4 vCPUs (AMD EPYC)."]}